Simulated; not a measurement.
{"formula": "C13H10O4S2", "space_group": "P2_1/m", "property": "Bader charges", "method": {"name": "r²SCAN+rVV10, with Bader's analysis of the density", "program": "our DFT code", "known_error": "In our tests on over 100 crystals, our DFT code's and VASP's mean charges of an element differed by 0.01 e in the median, and by about 0.3 e at most, in perchlorates, where our DFT code's match a calculation with all the electrons."}, "notes": ["Sites are numbered by element in the order of the structure's list, and are given only where an element's atoms differ by 0.05 e or more.", "A Bader charge is not an oxidation state: in a salt it's usually smaller, and in an alloy it also counts how the atoms share the space.", "Our own script averages the atoms' charges, and gives any maximum of the density on a bond between two like atoms of a non-metal or metalloid to those atoms.", "The remaining notes are on the crystal's structure and ground state.", "In a crystal of molecules, the gap in r²SCAN+rVV10 was typically 35 to 45% narrower than by G₀W₀ in our tests."], "values": {"mean_charges_e": {"C": 0.1, "H": 0.07, "O": -1.27, "S": 1.55}, "charges_of_unlike_sites_e": {"C1": -0.23, "C2": 0.03, "C3": -0.03, "C4": 0.03, "C5": -0.2, "C6": -0.22, "C7": 0.02, "C8": 0.01, "C9": 0.42, "C10": 0.01, "C11": -0.02, "C12": 1.67, "C13": -0.18, "H1": 0.1, "H2": 0.12, "H3": 0.12, "H4": 0.04, "H5": 0.09, "H6": 0.08, "H7": 0.05, "H8": 0.02, "O1": -1.22, "O2": -1.15, "O3": -1.36, "S1": 2.67, "S2": 0.42}, "mean_basin_volumes_Å3": {"C": 9.7, "H": 6.4, "O": 17.9, "S": 16.2}}, "structure": {"cell": {"a": 7.293, "b": 6.633, "c": 12.275, "beta": 90.66}, "sites": [["C", "2e", -0.0019, 0.25, 0.307], ["C", "2e", 0.0051, 0.25, 0.4252], ["C", "2e", 0.0879, 0.25, 0.647], ["C", "2e", 0.1564, 0.25, 0.1422], ["C", "2e", 0.1662, 0.25, 0.2561], ["C", "2e", 0.187, 0.25, 0.4638], ["C", "2e", 0.2322, 0.25, 0.5731], ["C", "2e", 0.4535, 0.25, 0.8793], ["C", "2e", 0.659, 0.25, 0.8737], ["C", "2e", 0.8631, 0.25, 0.4994], ["C", "2e", 0.9068, 0.25, 0.6101], ["C", "2e", 0.9148, 0.25, 0.9937], ["C", "2e", 0.976, 0.25, 0.1073], ["H", "2e", 0.1152, 0.25, 0.7339], ["H", "2e", 0.2706, 0.25, 0.0867], ["H", "2e", 0.3738, 0.25, 0.6004], ["H", "2e", 0.3977, 0.25, 0.7966], ["H", "2e", 0.7215, 0.25, 0.4716], ["H", "2e", 0.7963, 0.25, 0.6681], ["H", "4f", 0.2884, 0.6169, 0.1677], ["H", "4f", 0.4022, 0.1159, 0.9206], ["O", "2e", 0.0184, 0.25, 0.9169], ["O", "2e", 0.7311, 0.25, 0.9845], ["O", "4f", 0.4477, 0.0642, 0.3509], ["S", "2e", 0.3441, 0.25, 0.3543], ["S", "2e", 0.8231, 0.25, 0.2142]], "relaxed_in": "r²SCAN+rVV10", "starting_structure": "a measured one from the Crystallography Open Database"}, "ground_state": {"method": "r²SCAN+rVV10", "program": "our DFT code", "energy_above_hull_meV_per_atom": 246, "magnetic_order": "none"}, "run_times": {"this_property": ["Our DFT code, r²SCAN+rVV10 single point with Bader charges (58 atoms, 64 k-points): 46 s on 16 vCPUs (Intel Xeon)."]}}